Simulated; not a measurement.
{"formula": "CdNpI6", "space_group": "P-31m", "property": "magnetic ordering temperature, exchange couplings and magnons", "method": {"name": "r²SCAN+rVV10 fit to collinear orders' energies, with a classical Monte Carlo", "program": "The DFT code and UppASD 6.0.2", "known_error": "Our tests had too few crystals with such spins to give its error."}, "notes": ["The couplings are from the energies of collinear orders, with the relaxed crystal held. 10 runs were made, in cells of up to 32 atoms. The k-meshes have 12 to 18 points.", "The Curie–Weiss temperature is much rougher than an ordering temperature, and can have the wrong sign where couplings compete.", "With the same couplings, quantum spins S would have mean-field and Curie–Weiss temperatures (S + 1)/S times as large as these classical ones.", "The remaining notes are on the crystal's structure and ground state.", "A partly filled 5f shell has several states in r²SCAN, and a calculation can end in one that is up to 0.1 eV per atom above the lowest, with another gap and another ranking of the magnetic orders.", "The ground state's moments on neptunium are the spins alone, without the orbital moments that spin–orbit coupling brings. The real moments on neptunium, and their order, may be quite different, or they may vanish.", "r²SCAN puts the filled 5f levels of neptunium too high and the empty ones too low, so the real gap may be much wider than r²SCAN's, as it was by 1.5 to 2 eV in our tests of three dioxides.", "r²SCAN+rVV10 can choose the wrong magnetic order, or give one to a crystal that really has none."], "caution": "Some of these results are doubtful; see the notes after them.", "values": {"neel_temperature_K": null}, "structure": {"cell": {"a": 7.296, "c": 7.168}, "sites": [["Cd", "1a", 0, 0, 0], ["Np", "1b", 0, 0, 0.5], ["I", "6k", 0.3295, 0, 0.2498]], "relaxed_in": "r²SCAN+rVV10", "starting_structure": "a calculated one from the Alexandria database"}, "ground_state": {"method": "r²SCAN+rVV10", "program": "dft", "energy_above_hull_meV_per_atom": 17, "magnetic_order": "antiferromagnetic"}, "notes_on_the_results": {"notes": ["The fit is too poor for any of the figures below to be given as a value. Such a misfit comes from couplings of more than two spins, from orbitals that are filled differently in different orders, or from longer couplings than could be fitted.", "They are fitted to E = −Σ J e·e over pairs of unit vectors, so a positive J favours parallel spins. There are 2 couplings, out to 7.3 Å, which take in those of longer bonds. Of the couplings, 1 is too small to tell from none, and taken as none. The fit misses the energies by 44 meV per spin, where those energies span 160 meV per spin. The spins are Np 3.0 μB, by the orders' net moments. Spin–orbit coupling is left out, and the functional describes the f moments of Np badly, so what follows may be far from the truth.", "The chief couplings in meV, each with the first atom's number of such neighbours: Np–Np +40.9 (2 at 7.17 Å).", "All of one atom's couplings add up to: Np +81.7 meV.", "In the model this order is stable against every small turn, so no spiral, canting or other order lies lower.", "In a classical Monte Carlo (UppASD) it orders at 6.6 K, against 316 K in mean field. Its couplings of over a twentieth of the strongest join the spins only into chains. The Monte Carlo's figure then rests on what little holds the order together, and on the shape of the sample that was simulated, so it isn't given as a value. Whether and where the real crystal orders would also depend on quantum fluctuations and on the anisotropy, which is left out. The Curie–Weiss temperature is +316 K for these classical spins.", "Magnons, by UppASD's linear spin-wave theory without anisotropy: their band is 109 meV wide, and a softer mode lies below the long waves, so no speed is given for them.", "The remaining notes are on the crystal's structure and ground state.", "The crystal's relaxation began in space group C2/m with 8 atoms in the primitive cell, and ended within 0.03 Å of the higher symmetry of space group P-31m."]}, "run_times": {"this_property": ["r²SCAN+rVV10 single point, 10 runs (spin-polarised): from 63 s (16 atoms, 16 k-points) to 18 min (32 atoms, 12 k-points) on 16 vCPUs, summing to 56 min.", "UppASD, classical Heisenberg Monte Carlo temperature scan with the model's ground state and spin waves (2 spins and 2 couplings per cell, supercells of some thousands of spins): 27 s on 16 vCPUs (AMD EPYC).", "Together these used 15 vCPU-hours."]}}